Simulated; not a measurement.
{"material": "amorphous SiO₂/largely crystalline HfO₂ with an oxide layer of 75% Ac and 25% Pb", "family": "dipole layers between amorphous silica and largely crystalline hafnia", "design": {"dopant": "Pb", "codopant": "Ac", "share": 75}, "added_cations_1e14_per_cm2": {"Ac": 5.44, "Pb": 1.81}, "method": "Learned potentials made this structure. NEP89 quenched the two films, and PET-MAD relaxed them, and then, with every mass set to 25 u, melted the middle of the stack at 5000 K, held it at 3200 K for 4.5 ps, cooled it to 1400 K in 9 ps and then to 100 K, and relaxed it. r²SCAN at 500 eV (PAW, Γ point, dipole correction) then relaxed it for up to 12 steps, towards 0.12 eV/Å. Atoms tagged 0 stayed where the potentials put them, and those tagged 2 moved as one body. The undoped stacks' and crystalline oxides' values were calculated beforehand in the DFT code, with the same PAW files. A threshold shift is the vacuum step of a blank, which is the same stack with a layer of HfO₂, less this stack's.", "check_against_measurements": "This method missed its check: for six elements, differences between mean shifts were 0.32 V off, where 0.25 was allowed and predicting no change gives 0.44. That supports a large change's direction, and not its size. The other quantities are unchecked. No measured shift was compared for Ac. No measured shift was compared for Pb.", "limits": "There is no silicon channel, gate metal or fixed charge, and the layer was put at the interface by hand. The potentials have no explicit long-range electrostatics. PET-MAD's energies favour large dipoles more than r²SCAN's do, so it probably exaggerates differences between layers. The slab's free faces can set its gap. The melt's height is fixed by an assumed volume for each oxide, which the added thickness mostly repeats.", "note": "This is one small glass. Its step scatters from glass to glass by 0.6 to 1.2 V, depending on the layer, so only the mean of many is a prediction. A state's shares are as the DFT code divides it among the atoms, and another division would give other shares.", "zero_of_the_shifts": "The blank only adds HfO₂ to HfO₂, which should shift nothing, yet its vacuum step lies 0.26 ± 0.05 V from that of the stack with no layer, for an unknown cause. So the zero of these shifts is unsure by about that much, and those from the blank were mostly more negative than the measured ones.", "threshold_shift_of_all_cells_V": {"mean": -0.815, "standard_error": 0.072, "cells": 127, "mean_from_the_stack_with_no_layer": -0.549}, "r2SCAN": {"vacuum_step_hafnia_less_silica_eV": -0.554, "slab_gap_eV": 3.932, "highest_filled_state_shares": {"Si": 0.01, "O": 0.7, "Hf": 0.03, "Ac": 0.01, "Pb": 0.25}, "lowest_empty_state_shares": {"Si": 0.0, "O": 0.46, "Hf": 0.26, "Ac": 0.03, "Pb": 0.25}, "threshold_shift_V": -0.407, "largest_force_left_eV_per_angstrom": 0.089, "dopants": {"Ac": {"effective_coordination_number": 6.36, "oxygen_bond_angstrom": 2.57, "share_of_its_oxygens_on_Si": 0.32, "share_of_its_oxygens_on_Hf": 0.87}, "Pb": {"effective_coordination_number": 4.03, "oxygen_bond_angstrom": 2.348, "share_of_its_oxygens_on_Si": 0.22, "share_of_its_oxygens_on_Hf": 1.0}}, "Si_O_Si_bridges": 41, "oxygens_on_one_Si": 14, "O_O_bonds": 0}, "structure_from_the_learned_potentials": {"cell_angstrom": [10.5, 10.5, 30.0], "elements": "Si O Si O O Si Si O Si O O O O Si O Si O O O O Si O Si O O Si Si Si O O O O Si O O Si O O O Si O O O Si O Si O O O O O O O Si Si O O O O O O O Si Si Si O Si O O Si O O Hf Hf Hf Hf Hf O O O Hf Hf O Hf Hf O O O O O O Hf O O O O O O Hf Hf O Hf O O O O O O Hf O O O Hf O Hf O Hf Hf O O O O O Hf O Hf O O O O O Hf Hf O Hf Hf O O O O O O O O Ac O Ac Pb Ac Ac O O O O O Ac O Ac O O Pb O O", "tags": "1111001010010000000001011110000101010010101000101011001100011111111100112221222221112211211212121111121211121212221211212212121212211221211121221111111111111111111", "positions_angstrom": [[7.989, 5.249, 8.797], [2.302, 1.936, 11.702], [0.661, 1.644, 14.448], [6.364, 8.034, 14.037], [0.617, 8.298, 5.875], [5.634, 7.336, 8.556], [6.257, 4.038, 14.85], [6.863, 6.361, 9.006], [8.573, 9.261, 10.931], [8.092, 10.269, 7.952], [0.619, 5.64, 6.011], [4.743, 7.918, 9.797], [3.835, 1.949, 5.385], [0.667, 4.243, 6.841], [4.625, 6.351, 7.73], [8.202, 0.136, 6.357], [4.425, 3.103, 7.627], [7.179, 9.641, 5.545], [0.771, 4.534, 8.44], [8.822, 2.155, 8.586], [4.677, 1.736, 8.465], [9.496, 4.982, 16.202], [8.435, 2.931, 7.219], [2.083, 8.856, 9.919], [8.436, 4.685, 10.285], [2.675, 8.138, 13.267], [0.712, 1.81, 11.49], [1.352, 7.004, 6.471], [7.817, 1.752, 6.234], [5.42, 7.312, 5.384], [9.778, 3.491, 6.519], [1.378, 8.898, 12.679], [3.579, 0.453, 6.028], [5.307, 2.693, 15.168], [2.006, 3.444, 6.408], [3.534, 8.699, 10.592], [9.753, 10.49, 5.877], [1.272, 7.04, 8.105], [3.594, 7.715, 11.932], [5.799, 8.831, 5.95], [3.923, 10.184, 11.032], [2.869, 7.014, 5.923], [9.932, 8.859, 10.068], [7.788, 0.97, 9.0], [6.238, 1.427, 8.789], [0.658, 9.84, 6.373], [6.285, 4.68, 16.376], [2.009, 0.063, 5.818], [9.274, 6.1, 8.277], [0.725, 9.852, 7.982], [8.132, 0.306, 10.471], [0.067, 3.158, 14.764], [3.978, 0.544, 7.606], [3.627, 3.347, 6.231], [9.822, 4.774, 11.207], [0.577, 0.692, 10.303], [5.976, 8.555, 7.543], [4.214, 4.76, 5.632], [7.401, 4.099, 7.742], [1.927, 6.818, 13.888], [9.551, 5.604, 12.572], [4.059, 2.003, 9.92], [3.737, 1.284, 11.318], [0.295, 6.012, 8.87], [9.147, 3.595, 15.457], [4.652, 1.489, 12.617], [0.725, 9.72, 9.585], [5.73, 4.972, 13.691], [4.566, 9.791, 5.467], [4.319, 6.324, 6.127], [6.183, 0.102, 14.981], [0.307, 5.93, 10.486], [6.77, 4.626, 23.085], [9.357, 2.873, 24.183], [4.107, 9.875, 24.176], [10.462, 7.452, 13.005], [9.359, 9.872, 24.181], [8.21, 1.126, 24.609], [5.361, 6.374, 22.6], [2.639, 6.375, 22.796], [1.523, 4.626, 23.087], [4.632, 5.338, 17.438], [2.28, 1.49, 14.647], [10.082, 2.862, 20.612], [9.356, 6.372, 24.182], [5.401, 4.629, 24.559], [4.091, 8.313, 20.328], [1.178, 4.449, 20.95], [0.151, 8.128, 24.549], [1.995, 8.158, 17.754], [8.626, 2.538, 16.631], [1.524, 8.126, 23.079], [10.302, 0.718, 15.489], [8.209, 4.626, 24.611], [8.683, 10.108, 17.6], [0.15, 4.621, 24.557], [6.273, 4.735, 20.895], [4.307, 1.277, 19.908], [2.517, 7.361, 19.404], [5.256, 8.613, 15.585], [7.264, 2.732, 19.061], [6.772, 8.121, 23.081], [9.965, 7.682, 14.822], [2.636, 2.878, 22.799], [6.144, 9.862, 18.755], [4.184, 10.49, 16.388], [3.659, 9.02, 14.206], [0.112, 2.868, 22.601], [5.778, 2.806, 20.351], [7.891, 6.372, 22.789], [1.273, 7.752, 20.918], [5.358, 2.884, 22.6], [6.774, 1.126, 23.081], [2.636, 9.876, 22.788], [7.586, 8.459, 18.51], [5.4, 1.127, 24.548], [9.859, 1.315, 17.76], [5.227, 10.067, 20.5], [8.21, 8.119, 24.609], [1.303, 0.908, 17.903], [7.886, 2.877, 22.794], [2.96, 8.129, 24.606], [6.595, 1.048, 21.036], [4.107, 2.877, 24.186], [4.331, 7.062, 16.436], [1.521, 1.125, 23.082], [9.057, 7.2, 19.233], [2.96, 1.124, 24.607], [6.671, 8.227, 20.835], [0.109, 9.877, 22.595], [5.401, 8.126, 24.552], [5.486, 6.607, 20.466], [4.361, 1.072, 14.522], [2.96, 4.629, 24.616], [4.108, 6.376, 24.185], [10.409, 6.135, 20.487], [5.359, 9.871, 22.593], [1.045, 5.981, 18.852], [6.367, 6.594, 18.636], [4.849, 3.494, 18.593], [0.116, 6.371, 22.602], [9.365, 1.161, 19.755], [0.15, 1.121, 24.555], [7.883, 9.873, 22.799], [8.134, 4.836, 18.275], [2.885, 4.596, 16.964], [1.185, 6.17, 16.3], [0.41, 10.053, 20.191], [8.44, 9.57, 14.876], [6.192, 6.744, 12.199], [7.823, 3.611, 14.508], [7.362, 8.251, 10.812], [1.303, 1.484, 20.905], [9.071, 4.611, 20.542], [7.032, 8.309, 16.617], [2.452, 2.922, 18.974], [0.145, 1.29, 12.93], [6.254, 1.364, 17.333], [3.888, 5.868, 19.349], [0.002, 3.286, 11.243], [1.939, 9.879, 16.3], [9.109, 8.986, 12.497], [10.5, 3.162, 18.617]]}, "structure_after_r2SCAN": {"cell_angstrom": [10.5, 10.5, 30.0], "elements": "Si O Si O O Si Si O Si O O O O Si O Si O O O O Si O Si O O Si Si Si O O O O Si O O Si O O O Si O O O Si O Si O O O O O O O Si Si O O O O O O O Si Si Si O Si O O Si O O Hf Hf Hf Hf Hf O O O Hf Hf O Hf Hf O O O O O O Hf O O O O O O Hf Hf O Hf O O O O O O Hf O O O Hf O Hf O Hf Hf O O O O O Hf O Hf O O O O O Hf Hf O Hf Hf O O O O O O O O Ac O Ac Pb Ac Ac O O O O O Ac O Ac O O Pb O O", "tags": "1111001010010000000001011110000101010010101000101011001100011111111100112221222221112211211212121111121211121212221211212212121212211221211121221111111111111111111", "positions_angstrom": [[7.991, 5.257, 8.798], [2.23, 1.881, 11.647], [0.389, 1.829, 14.405], [6.098, 8.207, 14.034], [0.617, 8.298, 5.875], [5.634, 7.336, 8.556], [5.933, 4.204, 14.792], [6.863, 6.361, 9.006], [8.467, 9.277, 10.884], [8.092, 10.269, 7.952], [0.619, 5.64, 6.011], [4.66, 7.888, 9.764], [3.835, 1.949, 5.385], [0.667, 4.243, 6.841], [4.625, 6.351, 7.73], [8.202, 0.136, 6.357], [4.425, 3.103, 7.627], [7.179, 9.641, 5.545], [0.771, 4.534, 8.44], [8.822, 2.155, 8.586], [4.677, 1.736, 8.465], [9.231, 5.191, 16.115], [8.435, 2.931, 7.219], [2.023, 8.895, 9.908], [8.448, 4.704, 10.276], [2.511, 8.391, 13.206], [0.634, 1.839, 11.461], [1.352, 7.004, 6.471], [7.817, 1.752, 6.234], [5.42, 7.312, 5.384], [9.778, 3.491, 6.519], [1.206, 9.074, 12.551], [3.579, 0.453, 6.028], [5.033, 2.835, 15.098], [2.006, 3.444, 6.408], [3.491, 8.75, 10.538], [9.753, 10.49, 5.877], [1.272, 7.04, 8.105], [3.496, 7.88, 11.944], [5.799, 8.831, 5.95], [3.942, 10.245, 10.863], [2.869, 7.014, 5.923], [9.863, 8.883, 10.065], [7.788, 0.97, 9.0], [6.238, 1.427, 8.789], [0.658, 9.84, 6.373], [5.947, 4.868, 16.31], [2.009, 0.063, 5.818], [9.272, 6.098, 8.249], [0.725, 9.852, 7.982], [8.094, 0.347, 10.473], [-0.266, 3.328, 14.631], [3.978, 0.544, 7.606], [3.627, 3.347, 6.231], [9.82, 4.837, 11.217], [0.473, 0.736, 10.255], [5.976, 8.555, 7.543], [4.214, 4.76, 5.632], [7.401, 4.099, 7.742], [1.788, 7.087, 13.884], [9.535, 5.697, 12.558], [4.042, 2.082, 9.896], [3.695, 1.309, 11.264], [0.287, 6.015, 8.862], [8.848, 3.814, 15.366], [4.577, 1.524, 12.572], [0.658, 9.747, 9.593], [5.363, 5.101, 13.622], [4.566, 9.791, 5.467], [4.319, 6.324, 6.127], [5.911, 0.266, 15.003], [0.304, 5.968, 10.468], [6.374, 4.9, 23.082], [8.962, 3.147, 24.181], [3.711, 10.149, 24.174], [10.334, 7.601, 12.999], [8.964, 10.146, 24.178], [7.815, 1.4, 24.606], [4.965, 6.648, 22.598], [2.243, 6.649, 22.793], [1.128, 4.9, 23.085], [4.368, 5.603, 17.434], [2.008, 1.713, 14.613], [9.709, 3.095, 20.595], [8.961, 6.645, 24.18], [5.005, 4.902, 24.557], [3.75, 8.585, 20.307], [0.819, 4.708, 20.951], [-0.245, 8.402, 24.547], [1.713, 8.424, 17.781], [8.324, 2.77, 16.553], [1.128, 8.4, 23.077], [10.029, 0.928, 15.464], [7.813, 4.9, 24.609], [8.401, 10.312, 17.59], [-0.246, 4.895, 24.555], [5.924, 4.999, 20.914], [4.024, 1.545, 19.83], [2.176, 7.601, 19.427], [4.998, 8.815, 15.566], [7.027, 2.962, 19.087], [6.377, 8.394, 23.079], [9.796, 7.86, 14.793], [2.24, 3.152, 22.797], [5.839, 10.105, 18.742], [3.886, 10.693, 16.366], [3.443, 9.368, 14.108], [-0.284, 3.142, 22.599], [5.511, 3.076, 20.324], [7.495, 6.646, 22.787], [0.922, 7.996, 20.93], [4.962, 3.158, 22.598], [6.378, 1.4, 23.079], [2.24, 10.15, 22.786], [7.292, 8.735, 18.49], [5.004, 1.401, 24.546], [9.541, 1.566, 17.732], [4.895, 10.332, 20.474], [7.814, 8.392, 24.606], [0.983, 1.16, 17.897], [7.49, 3.151, 22.792], [2.564, 8.403, 24.604], [6.247, 1.297, 21.047], [3.711, 3.151, 24.183], [3.993, 7.286, 16.382], [1.125, 1.399, 23.079], [8.719, 7.459, 19.24], [2.564, 1.398, 24.605], [6.312, 8.491, 20.849], [-0.287, 10.151, 22.593], [5.005, 8.4, 24.55], [5.153, 6.864, 20.444], [4.084, 1.188, 14.46], [2.564, 4.903, 24.614], [3.713, 6.65, 24.183], [10.055, 6.397, 20.478], [4.964, 10.145, 22.59], [0.709, 6.225, 18.841], [6.019, 6.814, 18.612], [4.605, 3.777, 18.585], [-0.28, 6.645, 22.6], [9.066, 1.348, 19.743], [-0.246, 1.394, 24.553], [7.487, 10.147, 22.797], [7.86, 5.074, 18.206], [2.624, 4.826, 16.987], [0.96, 6.428, 16.285], [0.204, 10.351, 20.122], [8.174, 9.727, 14.89], [6.012, 6.863, 12.198], [7.52, 3.87, 14.416], [7.235, 8.318, 10.65], [0.958, 1.788, 20.909], [8.734, 4.867, 20.517], [6.738, 8.494, 16.614], [2.14, 3.306, 19.018], [-0.016, 1.371, 12.877], [5.87, 1.626, 17.319], [3.549, 6.11, 19.36], [0.014, 3.358, 11.227], [1.664, 10.131, 16.324], [8.905, 9.021, 12.465], [10.124, 3.394, 18.607]]}, "run_times": ["melt and quench of 2 cells with the learned potential PET-MAD, 64 runs (163 atoms): 2,033 to 6,212 s each on 4 vCPUs (AMD EPYC, Intel Xeon).", "r²SCAN relaxation, 128 runs (163 atoms): 341 to 1,994 s each on 16 vCPUs (AMD EPYC, Intel Xeon).", "HSE06 single point, 4 runs (163 atoms): 802 to 1,280 s each on 16 vCPUs (AMD EPYC, Intel Xeon)."]}